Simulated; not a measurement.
{"formula": "(H3O)In(HPO3)2", "space_group": "P6_3mc", "property": "second-order optical susceptibility", "method": {"name": "r²SCAN perturbation theory to third order, for the electrons at low frequency with the ions held, on the structure from r²SCAN+rVV10", "program": "The DFT code, with our own scripts for the figures over directions", "known_error": "In our tests on 17 crystals with gaps over 1.5 eV in r²SCAN, a main entry was typically 15% from the one measured with infrared light and at worst 3 times it, in NaNO₂, and small entries were far rougher."}, "notes": ["The response has local fields but no excitons, and keeps r²SCAN's own gap, which is about 4.8 eV on its k-mesh, though a mesh can miss the band edges.", "d is half of χ⁽²⁾, in Voigt's notation with x along a and z along c. Symmetry, and Kleinman's at low frequency, gives the entries that aren't listed, and all change sign in the inverted crystal.", "A powder's d is Kurtz and Perry's root mean square over orientations, which ignores phase matching. The largest d is a size, without its sign.", "Miller's ratio is the powder's d over the cube of the mean linear susceptibility.", "The groups that contain hydrogen are held in one orientation here. In a real crystal such groups often turn or are disordered, which can average their share of the effect away.", "The remaining notes are on the crystal's structure and ground state.", "The gap in r²SCAN+rVV10 is typically 20 to 30% too narrow, by our tests."], "caution": "Some of these results are doubtful; see the notes after them.", "structure": {"cell": {"a": 5.52, "c": 12.239}, "sites": [["In", "2b", "1/3", "2/3", 0], ["H", "2a", 0, 0, 0.0477], ["H", "2b", "1/3", "2/3", 0.7421], ["H", "6c", 0.2346, 0.7654, 0.3335], ["P", "2a", 0, 0, 0.4336], ["P", "2b", "1/3", "2/3", 0.6285], ["O", "2b", "1/3", "2/3", 0.3091], ["O", "6c", 0.1515, 0.8485, 0.8916], ["O", "6c", 0.4858, 0.5142, 0.5941]], "relaxed_in": "r²SCAN+rVV10", "starting_structure": "a measured one from the Crystallography Open Database"}, "values": {"powder_d_pm_per_V": 0.34, "largest_d_with_pump_and_harmonic_polarised_alike_pm_per_V": 0.4, "light_polarised_for_that_d": "at θ = 54° from z, at any φ", "d_pm_per_V": {"d31": 0.34, "d33": 0.02}, "refractive_indices_for_light_polarised": {"across c": 1.639, "along c": 1.54}, "miller_ratio_pm_per_V": 0.085}, "ground_state": {"method": "r²SCAN+rVV10", "program": "dft", "energy_above_hull_meV_per_atom": 55, "magnetic_order": "none"}, "notes_on_the_results": {"notes": ["A vibration at Γ is imaginary, at 519i cm⁻¹, so in r²SCAN+rVV10 the crystal would distort, unless zero-point motion or heat holds it. The values are for the structure as it stands.", "The remaining notes are on the crystal's structure and ground state.", "Its cell's c ends 7% shorter than in the measured structure from which it began. The calculation leaves out thermal and zero-point expansion."]}, "run_times": {"this_property": ["r²SCAN DFPT Raman tensors and χ⁽²⁾ with their ground state (30 atoms, 18 k-points, 32-point k-mesh for the density and further k-points of its own for the field's response): 85 s on 16 vCPUs (Intel Xeon)."]}}